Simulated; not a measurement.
{"subject": "Si₃Ge with As on 0.521% of the Si sites (1.9×10²⁰ cm⁻³)", "series": ["Dopants on 0.521% of the Si sites of Si₃Ge (1.9×10²⁰ cm⁻³)", "As on Si in Si₃Ge"], "host": {"name": "Si₃Ge", "space_group": "P-4m2", "conventional_vectors_ang": {"a": [0.0, -3.886, 0.0], "b": [3.886, 0.0, 0.0], "c": [0.0, 0.0, 5.493]}, "about": "Its lattice was relaxed beforehand in our DFT code, with r²SCAN. It's an ordered model of an alloy whose real crystals are usually disordered.", "conduction_edge_at": "M", "valence_edge_at": "Γ"}, "cell": {"about": "One neutral dopant in a periodic cell with the undoped lattice, so the dopants form an ordered array, all of them substitutional, with no pairs, clusters or compensating defects. It doesn't show whether so much can be dissolved, or how much of it would be active in a real sample. In particular, one neutral dopant can't form a negative DX centre by taking another's electron.", "formula": "Ge64Si191As", "nearest_dopants_apart_ang": 19.0, "vectors_ang": [[0.0, 15.542, 10.985], [15.542, 0.0, -10.985], [0.0, 15.542, -10.985]]}, "structure": {"method": "r²SCAN in VASP 6.6.1 (our patched build), on a k-mesh of 3×3×3, through Γ, with our own optimiser. PBEsol first relaxed 12 starts with no symmetry in a cell of 64 atoms: the dopant on each of the 2 distinct sites, and on the best one or two, with its neighbours moved out or in, with a bond broken in either of two ways, and shaken. r²SCAN then relaxed the lowest few there, each with the symmetry that it nearly had, and the best once more with no symmetry and a bond stretched. The lowest, and up to three others that might be lower at this concentration, were then relaxed in this cell. A form with less symmetry is taken only if it's lower by about 0.03 eV. In r²SCAN, a dopant whose valence differs from the replaced atom's began with a moment, and unless one is given lost it, or was lower without it. A hybrid's own relaxation, which wasn't run, might trap a carrier that this leaves free.", "site": "Si 2g, beside 2 Si and 2 Ge", "point_group": "mm2", "keeps_the_site's_symmetry": true, "dopant's_move_ang": 0.0, "bonds_ang": ["Si 2.425", "Si 2.425", "Ge 2.485", "Ge 2.485"], "the_replaced_atom's_bonds_ang": ["Si 2.362", "Si 2.362", "Ge 2.396", "Ge 2.396"], "atoms_near_the_dopant_ang": ["As 0.000 0.000 0.000", "Si 1.992 0.000 1.383", "Si -1.992 0.000 1.383", "Ge 0.000 -2.017 -1.451", "Ge 0.000 2.017 -1.451", "Si 1.937 -1.960 2.696", "Si -1.937 1.959 2.696", "Si 1.937 1.959 2.696", "Si -1.937 -1.960 2.696", "Si 3.897 0.000 -0.012", "Si -3.897 0.000 -0.012", "Si 0.000 3.905 0.025", "Si 0.000 -3.906 0.025", "Si -1.967 -1.938 -2.819", "Si 1.967 -1.939 -2.819", "Si -1.967 1.938 -2.819", "Si 1.967 1.938 -2.819"], "other_forms": [{"energy_over_it_eV": 0.04, "site": "Si 1c, beside 4 Si", "point_group": "-42m", "keeps_the_site's_symmetry": true, "dopant's_move_ang": 0.0, "bonds_ang": ["Si 2.431", "Si 2.431", "Si 2.431", "Si 2.431"]}], "notes": ["Another site or form lies close, and the other methods might prefer it."]}, "lattice_strain": {"no_result": "It's left out, as this cell's k-mesh is too coarse. "}, "bands": {"method": "Each method is a self-consistent run in VASP 6.6.1 (our patched build) on the structure above, with a Gaussian smearing of 0.08 eV and no spin–orbit coupling. Our own script unfolds its orbitals by projecting them on the host's Bloch states. A doped cell's band edge is where most of the weight of the host's edge state has gone, so the dopant's own states may lie in the gap beyond it. Where the dopant splits degenerate states, an edge or valley is the mean of those that fold onto one k-point of the cell. Changes are from the same cell with no dopant, and an edge's own shift is against the mean potential at the cores of the host's atoms beyond the dopant's neighbours. A share on an atom is that of the weight within all the atoms' spheres. Carriers count as free where over half of their orbital (or 35%, if that gives a whole number of them) lies on the host's few states nearest the edge, or nearly all on its nearest dozen, and the edge itself holds some. Two filled orbitals that share one such state evenly count as one. The plane waves reach 330 eV, with the PAW files As_GW, Ge_GW and Si_GW. The undoped host's Fermi surface for that many carriers comes from fine k-meshes of its primitive cell, in the same method, at 0 K, and gives the rigid bands' values. The unfolded band's shift and slope at 4 pairs of k-points then give the values with the dopant, and those with the same carriers in a uniform background in its place. Those points lie away from the array's Bragg planes, on HSE06's surface for the nearest of 0.5, 1, 2 or 3 carriers in the cell. An ordered array also slows an orbital just by mixing in the host's states that it folds nearby, as a random alloy wouldn't. So the slope is divided by that which the same mixture of up to 14 of the nearest would have in the rigid bands. The Fermi level and the edges keep the array's repulsion between those states, except among nearly level ones, whose mean is taken. The optical mass is ne²/ε₀ωp², with ωp unscreened, so a measured plasma edge lies lower by about √ε∞. It has no enhancement by phonons. None of these functionals has the carriers' dynamical screening, which narrows a real doped crystal's gap, and only the hybrid has part of their exchange. The array folds host states near the conduction edge onto each other, and the dopant's self-consistent potential mixes them. The scattering potential is the root-mean-square matrix element between those that first become nearly level, about 0.20 eV from the edge and 0.40 Å⁻¹ apart, times the cell's volume. Where a second band is nearly level at the same wavevector, the mean includes the element with it too, which may be zero by symmetry. In the Born approximation the rate of scattering between them goes as its square. It isn't a mobility, and says nothing of scattering between other states. It's left out where the dopant mixes them strongly with further levels.", "known_error": "The masses missed our check against measured plasma energies: for 10 pairs of host and dopant, HSE06's median error was 32%, and the meta-GGAs' 19 to 34%. In HSE06, Mo in In₂O₃ got no mass, and counts as a miss. P in Ge was within 1%, Sn in In₂O₃ about 10% too light, C in GaAs 45% too heavy, and Nb in SrTiO₃ 65% too light. Two labs' masses for Al in ZnO themselves differ by a factor of 1.8. The rise of the absorption edge, or of the Fermi level over the valence edge, missed our check: for 10 donors in oxides and GaN, HSE06's was always above the measured one, by a median of 0.24 eV, or 82%, and the meta-GGAs' by 0.23 to 0.29 eV. It had the right order in 39 of the 41 pairs of one lab's samples that differ by over 0.05 eV. The gap's narrowing by carriers missed our check: for Si in β-Ga₂O₃ and Zn in GaAs, HSE06 gave only about 12% of that inferred from measurements, and the meta-GGAs about 5%. In our tests on F in ZnO and Al in Si, a cutoff of 620 eV with finer grids moved the meta-GGAs' change of gap, Fermi level and mass by at most 1%. For Al in 54 atoms of Si, a finer k-mesh moved HSE06's by 3%, 1% and under 1%. The array's shape matters. For 147 dopants in two shapes of cell, scaled to one concentration, r²SCAN's change of gap differed by a median of 0.012 eV (28% of it), and for one in ten by over 0.04 eV, or more than its own size. Between two shapes of cell, for 120 donors and acceptors in r²SCAN, the dopant's effect on the Fermi level differed by a median of 0.006 eV (2% of its depth), and for one in ten by over 0.04 eV (9%). Its effect on the mass differed by under 4% of the mass for nine in ten. ", "r²SCAN, a meta-GGA": {"k_mesh": "3×3×3, through Γ", "spin": "It was run without spin.", "outcome": "Each dopant gives 1 free electron to the host's conduction band, or 1.9×10²⁰ cm⁻³.", "undoped_gap_eV": 0.553, "gap_change_eV": -0.008, "conduction_edge": {"shift_eV": -0.018, "weight_kept_percent": 100, "on_the_dopant_percent": 0.6}, "valence_edge": {"shift_eV": -0.01, "weight_kept_percent": 99, "on_the_dopant_percent": 0.3}, "next_valleys": [{"band": "conduction", "at": "0.33 of the way from Γ to Z", "from_the_edge_when_undoped_eV": 0.189, "change_eV": -0.005}], "free_electrons": {"with_the_dopant": {"fermi_level_above_the_conduction_edge_eV": 0.22, "fermi_level_above_the_valence_edge_eV": 0.765, "optical_mass_in_electron_masses": 0.46, "unscreened_plasma_energy_eV": 0.751}, "undoped_in_a_uniform_background": {"gap_change_eV": 0.001, "fermi_level_above_the_conduction_edge_eV": 0.225, "optical_mass_in_electron_masses": 0.449, "unscreened_plasma_energy_eV": 0.76}, "undoped_with_rigid_bands": {"fermi_level_above_the_conduction_edge_eV": 0.226, "optical_mass_in_electron_masses": 0.449, "optical_mass_by_axis": {"across c": 0.579, "along c": 0.31}, "unscreened_plasma_energy_eV": 0.76, "states_at_the_fermi_level_per_eV_cm3": 2.1e+21}, "rigid_bands'_change_with_spin_orbit_coupling": {"fermi_level's_depth_eV": 0.0, "optical_mass_percent": 0}}, "band_at_the_fermi_surface": {"slope_over_the_undoped_band's": 0.98, "at_each_pair_of_k_points": [0.99, 0.94, 1.0, 0.98], "with_only_the_seven_nearest_put_down_to_the_array": 0.97, "with_the_array's_own_slowing": 0.96, "weight_kept_percent": 97, "on_the_dopant_percent": 1.4, "mostly_in_its_shell": "s", "on_the_replaced_atom_when_undoped_percent": 0.4}, "scattering_potential_for_electrons_eV_ang3": 53.0}, "TASK, a meta-GGA made for band gaps": {"k_mesh": "3×3×3, through Γ", "spin": "It was run without spin.", "outcome": "Each dopant gives 1 free electron to the host's conduction band, or 1.9×10²⁰ cm⁻³.", "undoped_gap_eV": 0.757, "gap_change_eV": -0.017, "conduction_edge": {"shift_eV": -0.028, "weight_kept_percent": 100, "on_the_dopant_percent": 0.7}, "valence_edge": {"shift_eV": -0.012, "weight_kept_percent": 99, "on_the_dopant_percent": 0.3}, "next_valleys": [{"band": "conduction", "at": "0.33 of the way from Γ to Z", "from_the_edge_when_undoped_eV": 0.254, "change_eV": -0.002}], "free_electrons": {"with_the_dopant": {"fermi_level_above_the_conduction_edge_eV": 0.264, "fermi_level_above_the_valence_edge_eV": 1.003, "optical_mass_in_electron_masses": 0.455, "unscreened_plasma_energy_eV": 0.756}, "undoped_in_a_uniform_background": {"gap_change_eV": -0.008, "fermi_level_above_the_conduction_edge_eV": 0.269, "optical_mass_in_electron_masses": 0.444, "unscreened_plasma_energy_eV": 0.765}, "undoped_with_rigid_bands": {"fermi_level_above_the_conduction_edge_eV": 0.267, "optical_mass_in_electron_masses": 0.446, "optical_mass_by_axis": {"across c": 0.611, "along c": 0.289}, "unscreened_plasma_energy_eV": 0.763, "states_at_the_fermi_level_per_eV_cm3": 1.8e+21}}, "band_at_the_fermi_surface": {"slope_over_the_undoped_band's": 0.98, "at_each_pair_of_k_points": [0.98, 0.95, 1.0, 0.98], "with_only_the_seven_nearest_put_down_to_the_array": 0.98, "with_the_array's_own_slowing": 0.96, "weight_kept_percent": 96, "on_the_dopant_percent": 1.5, "mostly_in_its_shell": "s", "on_the_replaced_atom_when_undoped_percent": 0.4}, "scattering_potential_for_electrons_eV_ang3": 59.0}, "LAK, a meta-GGA made for gaps and bonding": {"k_mesh": "3×3×3, through Γ", "spin": "It was run without spin.", "outcome": "Each dopant gives 1 free electron to the host's conduction band, or 1.9×10²⁰ cm⁻³.", "undoped_gap_eV": 0.929, "gap_change_eV": -0.01, "conduction_edge": {"shift_eV": -0.02, "weight_kept_percent": 100, "on_the_dopant_percent": 0.7}, "valence_edge": {"shift_eV": -0.01, "weight_kept_percent": 99, "on_the_dopant_percent": 0.2}, "next_valleys": [{"band": "conduction", "at": "0.33 of the way from Γ to Z", "from_the_edge_when_undoped_eV": 0.156, "change_eV": -0.008}], "free_electrons": {"with_the_dopant": {"fermi_level_above_the_conduction_edge_eV": 0.194, "fermi_level_above_the_valence_edge_eV": 1.113, "optical_mass_in_electron_masses": 0.457, "unscreened_plasma_energy_eV": 0.754}, "undoped_in_a_uniform_background": {"gap_change_eV": 0.002, "fermi_level_above_the_conduction_edge_eV": 0.2, "optical_mass_in_electron_masses": 0.442, "unscreened_plasma_energy_eV": 0.766}, "undoped_with_rigid_bands": {"fermi_level_above_the_conduction_edge_eV": 0.202, "optical_mass_in_electron_masses": 0.442, "optical_mass_by_axis": {"across c": 0.555, "along c": 0.314}, "unscreened_plasma_energy_eV": 0.767, "states_at_the_fermi_level_per_eV_cm3": 2.4e+21}}, "band_at_the_fermi_surface": {"slope_over_the_undoped_band's": 0.97, "at_each_pair_of_k_points": [0.98, 0.92, 1.0, 0.97], "with_only_the_seven_nearest_put_down_to_the_array": 0.96, "with_the_array's_own_slowing": 0.94, "weight_kept_percent": 95, "on_the_dopant_percent": 1.8, "mostly_in_its_shell": "s", "on_the_replaced_atom_when_undoped_percent": 0.4}, "scattering_potential_for_electrons_eV_ang3": 57.0}, "no_result": {"HSE06": "It wasn't run in this cell."}, "agreement": "The methods agree on the number of free carriers. At the undoped lattice the gap changes by no more than 0.01 eV in r²SCAN and LAK, and narrows in TASK. Against the rigid bands', the optical mass changes by no more than 8% in r²SCAN, TASK and LAK."}, "run_times": ["PBEsol relaxation of a doped cell in VASP, 12 runs (64 atoms): 219 to 383 s each on 8 vCPUs (AMD EPYC, Intel Xeon).", "r²SCAN relaxation of a doped cell in VASP, 4 runs (64 to 256 atoms): 487 to 8,016 s each on 32 vCPUs (AMD EPYC, Intel Xeon).", "r²SCAN relaxation of a doped cell in VASP (64 atoms): 641 s on 16 vCPUs (AMD EPYC).", "r²SCAN bands of the doped cell in VASP (256 atoms): 6,696 s on 32 vCPUs (Intel Xeon).", "r²SCAN bands of the undoped cell in VASP (256 atoms): 5,039 s on 32 vCPUs (AMD EPYC).", "r²SCAN bands of the undoped cell with carriers in a uniform background in VASP (256 atoms): 7,293 s on 32 vCPUs (AMD EPYC).", "TASK bands of the doped cell in VASP (256 atoms): 7,595 s on 32 vCPUs (AMD EPYC).", "TASK bands of the undoped cell in VASP (256 atoms): 4,711 s on 32 vCPUs (AMD EPYC).", "TASK bands of the undoped cell with carriers in a uniform background in VASP (256 atoms): 4,710 s on 32 vCPUs (AMD EPYC).", "LAK bands of the doped cell in VASP (256 atoms): 6,293 s on 32 vCPUs (Intel Xeon).", "LAK bands of the undoped cell in VASP (256 atoms): 6,375 s on 32 vCPUs (AMD EPYC).", "LAK bands of the undoped cell with carriers in a uniform background in VASP (256 atoms): 5,990 s on 32 vCPUs (AMD EPYC).", "r²SCAN stress of the doped cell in VASP (256 atoms): 8,826 s on 32 vCPUs (AMD EPYC).", "r²SCAN stress of the undoped cell in VASP (256 atoms): 7,650 s on 32 vCPUs (AMD EPYC)."]}